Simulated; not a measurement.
{"formula": "Rb2LiAlSb2", "space_group": "Ibam", "property": "spin–orbit splittings at the band edges", "method": {"name": "r²SCAN with spin–orbit coupling", "program": "dft", "known_error": "In our tests on 11 semiconductors with no atom heavier than tellurium, r²SCAN's split-off energies were typically 5% under the measured ones (in Carrier and Wei, arXiv:cond-mat/0403409), while its gaps are usually too narrow, and its spin splittings have had only one test against measurement (Sakano et al., arXiv:1205.3005)."}, "notes": ["The bands, and so the gap, were made self-consistent with spin–orbit coupling, with no atom moved.", "The crystal has an inversion, which with time reversal keeps every level twofold, so no band's spins are split.", "Coordinates of k are in the reciprocal axes of the conventional cell.", "The remaining notes are on the crystal's structure and ground state.", "The gap in r²SCAN+rVV10 is typically 20 to 30% too narrow, by our tests.", "With spin–orbit coupling a gap in r²SCAN+rVV10 is usually too narrow, so it needn't be nearer the real one than the gap without."], "values": {"r²SCAN_gap_without_the_coupling_eV": 1.55, "r²SCAN_gap_with_the_coupling_eV": 1.38, "valence_top_at": "zone-boundary point k = (0, 1, 0)", "conduction_bottom_at": "near k = (0.01, 0.99, 0.31)", "valence_spin_splitting_meV": 0, "valence_spin_splitting_coefficient_α_eV_Å": 0, "conduction_spin_splitting_meV": 0, "conduction_spin_splitting_coefficient_α_eV_Å": 0}, "structure": {"cell": {"a": 6.831, "b": 16.36, "c": 6.815}, "sites": [["Rb", "8j", 0.2317, 0.172, 0], ["Li", "4a", 0, 0, 0.25], ["Al", "4b", 0.5, 0, 0.25], ["Sb", "8j", 0.2258, 0.4092, 0]], "relaxed_in": "r²SCAN+rVV10", "starting_structure": "a calculated one from the Open Quantum Materials Database"}, "ground_state": {"method": "r²SCAN+rVV10", "program": "dft", "energy_above_hull_meV_per_atom": 0, "magnetic_order": "none"}, "notes_on_the_results": {"notes": ["Without the coupling, neither edge is a threefold level that lies clear of the other bands, so no split-off energy is given."]}, "run_times": {"this_property": ["r²SCAN single point, 2 runs (12 atoms): 5 s (32 k-points) and 9 s (120 k-points) on 4 vCPUs (Intel Xeon).", "r²SCAN single point with band energies, 2 runs (12 atoms, 32 k-points): 10 s (bands at 61 k-points) and 13 s (bands at 52 k-points) on 16 vCPUs (Intel Xeon).", "r²SCAN single point with band energies (12 atoms, 32 k-points, bands at 41 k-points): 19 s on 4 vCPUs (Intel Xeon).", "r²SCAN+SOC single point with band energies (12 atoms, 32 k-points, with a search for the band edges over many further k-points): 22 s on 16 vCPUs (Intel Xeon).", "Together these used 14 vCPU-minutes."]}}